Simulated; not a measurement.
{"formula": "FeP3O11", "space_group": "C2/c", "property": "surface energy and band edges", "of": {"face": "(0 1 0)", "termination": "O (out of PO3), with 2 O at 0.84 Å, 2 O (out of PO3) at 0.98 Å, 2 P at 1.76 Å, half a plane of O at 2.43 Å, 2 O at 2.83 Å, PO (out of PO3) at 3.84 Å, 2 O at 4.16 Å, 2 Fe at 4.37 Å, 2 O at 4.59 Å, 2 O at 4.68 Å, PO2 (out of PO3) at 4.85 Å and 2 P at 5.60 Å beneath it as cut"}, "method": {"name": "r²SCAN+U (U = 2.5 eV on Fe) on a slab, with HSE06 for the band edges that are marked so", "program": "dft", "known_error": "Magnets with a gap are untested, and on ten faces of other crystals ionisation energies were on average 0.8 eV too low in r²SCAN and 0.4 eV off in HSE06, and up to 1.7 and 1.1 too low. No slab in those tests had a U."}, "notes": ["The slab was started in the crystal's magnetic order, and no other was tried at the face.", "The band edges are the crystal's own, and leave out the face's states in the gap.", "The moments are sizes, for each element's outermost atoms, however deep those lie. Each is within a sphere whose radius is about 0.4 of its atom's shortest bond, so a change in that bond at the face changes the value by that alone.", "The cut isn't flat, but goes round some atoms.", "The cut breaks 3.8 Fe–O (1.99 Å) bonds per nm², for the two new faces together.", "With a U, the d or f electrons at a face may have several states, and no other was sought.", "The slab is bare and stoichiometric. A learned potential (PET-OMat) chose its cut and starting positions, from which r²SCAN+U relaxed it, with its middle held. A reconstruction may have been missed.", "The remaining notes are on the crystal's structure and ground state.", "In our tests on oxides, the gap in r²SCAN with a U missed measured ones by 0.5 eV on average, and was about as often too wide as too narrow.", "r²SCAN+U can choose the wrong magnetic order, or give one to a crystal that really has none."], "caution": "Some of these results are doubtful; see the notes after them.", "structure": {"cell": {"a": 12.138, "b": 7.691, "c": 9.077, "beta": 108.86}, "sites": [["Fe", "4c", 0.25, 0.25, 0], ["P", "4e", 0, 0.6806, 0.25], ["P", "8f", 0.1651, 0.4097, 0.2941], ["O", "4e", 0, 0.1815, 0.25], ["O", "8f", 0.0775, 0.4506, 0.686], ["O", "8f", 0.0781, 0.2224, 0.8858], ["O", "8f", 0.083, 0.29, 0.3632], ["O", "8f", 0.2179, 0.3085, 0.1955], ["O", "8f", 0.241, 0.5023, 0.9379]], "relaxed_in": "r²SCAN+U (U = 2.5 eV on Fe)", "starting_structure": "a calculated one from the Alexandria database", "slab": {"atoms": 150, "thickness_A": 19.2, "surface_cell": {"a": 9.08, "b": 12.14, "gamma": 71.1}}}, "values": {"surface_energy_J_per_m2": 0.45, "ionisation_energy_eV": 9.95, "electron_affinity_eV": 7.27, "ionisation_energy_hse06_eV": 11.06, "electron_affinity_hse06_eV": 7.02, "gap_at_face_eV": 1.19, "filled_surface_states_above_valence_top_eV": 1.49, "tensile_surface_stress_averaged_over_directions_N_per_m": -0.2, "outer_atoms_move_out_from_slab_middle_A": {"O": -0.08}, "moment_within_spheres_of_topmost_atoms_μB": {"Fe": 3.93}, "their_moment_within_spheres_in_the_crystal_μB": {"Fe": 4.1}}, "ground_state": {"method": "r²SCAN+U", "program": "dft", "energy_above_hull_meV_per_atom": 129, "magnetic_order": "antiferromagnetic"}, "notes_on_the_results": {"notes": ["The surface stress isn't converged with thickness: a thinner slab gives 0.0 N/m."]}, "run_times": {"this_property": ["The learned potential PET-OMat, first guess at the structure, which DFT may not use (30 atoms): 16 s on 4 vCPUs (AMD EPYC).", "The learned potential PET-OMat, screening and relaxations of candidate slabs, 4 runs: from 3.3 min (at most 96 atoms, 1 face) to 9.2 min (at most 96 atoms, 12 faces) on 16 vCPUs, summing to 23 min.", "r²SCAN+U relaxation in a fixed cell, 6 runs (spin-polarised, cell with vacuum): from 44 s (60 atoms, 6 k-points, 8 steps) to 5.3 min (150 atoms, 4 k-points, 7 steps) on 16 vCPUs, summing to 17 min.", "r²SCAN+U single point, 12 runs (spin-polarised): from 13 s (30 atoms, 36 k-points) to 2.4 min (150 atoms, 6 k-points, cell with vacuum) on 16 vCPUs, summing to 10 min.", "r²SCAN+U single point with band energies, 4 runs (spin-polarised): from 9 s (30 atoms, 18 k-points, bands at 1 k-point) to 4.0 min (150 atoms, 6 k-points, bands at 14 k-points, cell with vacuum) on 16 vCPUs, summing to 9.9 min.", "HSE06 single point with band energies (30 atoms, 18 k-points, bands at 3 k-points, spin-polarised): 83 s on 16 vCPUs (AMD EPYC).", "HSE06 single point, 3 runs (spin-polarised, cell with vacuum): from 1.8 min (60 atoms, 4 k-points) to 2.8 min (90 atoms, 2 k-points) on 16 vCPUs (AMD EPYC), summing to 6.8 min.", "Together these used 18 vCPU-hours.", "These runs were for 3 cuts of its faces together."]}}